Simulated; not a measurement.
{"formula": "TiO2", "space_group": "C2/m", "property": "point defect", "of": {"defect": "F on O's site", "site": ["O", "4i", 0.133, 0, 0.5036]}, "method": {"name": "HSE06 supercell at one k-point, with the atoms held where r²SCAN left them after a search in PBEsol, and corrected for its size", "program": "VASP 6.6.1, with our DFT code for the band gap and the permittivities, and pydefect 0.10.1 for the correction", "known_error": "Twenty donors' levels were 0.13 eV from measured ones on average, but the eight deeper than 0.1 eV were 0.3 off and the worst 1.2."}, "notes": ["Only the nearest neighbours are listed, so longer bonds may be left out.", "In such a compound of Ti, HSE06's gap may be too wide as well as too narrow, and the levels' depths err with it.", "The remaining notes are on the crystal's structure and ground state.", "In a wide-gap oxide of Ti, V, Nb, Ta, Mo or W, the gap in r²SCAN is typically 0 to 15% below the measured edge of absorption, by our tests."], "caution": "Some of these results are doubtful; see the notes after them.", "values": {"host_band_gap_eV": 4.38, "stable_charges": [1, 0], "further_charges_may_be_stable": true, "transition_levels": [{"charges": "+1/0", "above_valence_band_eV": 3.83, "below_conduction_band_eV": 0.55}]}, "structure": {"cell": {"a": 12.187, "b": 3.733, "c": 6.561, "beta": 107.01}, "sites": [["Ti", "4i", 0.1007, 0, 0.2097], ["Ti", "4i", 0.1944, 0, 0.7827], ["O", "4i", 0.0583, 0, 0.8705], ["O", "4i", 0.133, 0, 0.5036], ["O", "4i", 0.264, 0, 0.1531], ["O", "4i", 0.3615, 0, 0.7942]], "relaxed_in": "r²SCAN", "starting_structure": "a calculated one from the Materials Project"}, "ground_state": {"method": "r²SCAN", "program": "our DFT code", "energy_above_hull_meV_per_atom": 0, "magnetic_order": "none"}, "notes_on_the_results": {"notes": ["Charges from +1 to −1 were calculated, in a supercell of 96 atoms whose images lie 9.9 Å apart. There, at one mean-value k-point, away from Γ, VASP relaxed ten defect structures with PBEsol, and then, with r²SCAN, the best at each charge that the defect held. A relaxation stops, often at its first step in the second functional, once it is predicted to gain under 4 meV more in the first or 8 meV in the second, and that gain is counted. One that runs out of steps may have up to 50 meV left. The size correction (after Kumagai and Oba) uses a static permittivity of 26 to 32 by axis. Of three sites it is on the one that is lowest at a charge of +1, by 0.03 and 0.39 eV in PBEsol. Its other charges were started only there, and on another site its levels may differ. Of the four sites that O has, only three were calculated.", "VASP then ran HSE06 on two of the defect's structures and on the perfect cell, with the atoms held. Those are the states that were stable in r²SCAN or might become so, and the hybrid hasn't tested any other charge. The valence-band top is the perfect cell's highest level, moved by r²SCAN's step from its k-point to the true top, and the gap of 4.4 eV is HSE06's by our DFT code.", "As the Fermi level rises through the gap, the defect's charge goes from +1 to 0. (+1/0) lies 3.83 eV above the valence-band top and 0.55 eV below the conduction-band bottom. No negative state was found to be stable in the gap (but no starting structure put a second electron into the first one's distortion).", "Counting from the valence-band top, the study from r²SCAN's energies, in the same gap, has (+1/0) at 3.85 eV. That study's energy at a charge of 0 isn't plain r²SCAN's, whose self-interaction tends to spread a carrier. The trapped electron's energy is taken from its orbital, as calculated in the same structure without that carrier.", "At a charge of +1, it has 2 Ti at 1.93 to 2.04 Å, where O had 2 Ti at 1.76 to 1.85 Å. At a charge of 0, with one unpaired electron and 84% of the atoms' spin on one Ti, it has 2 Ti at 1.95 to 1.98 Å, where O had 2 Ti at 1.76 to 1.85 Å.", "With self-interaction taken out, the study in r²SCAN traps an electron 0.53 eV from the conduction-band bottom, at a charge of 0. Methods can differ by half an eV or more on such a carrier, even on one structure.", "At a charge of −1 the extra electrons spread widely from each of the search's usual starting structures that settled in PBEsol, whose conduction band lies too low. So four distorted starting structures were relaxed again at a k-point where that band lies 0.13 eV higher. None gave a settled structure with those electrons localised in the gap. A DX centre isn't ruled out.", "Another form of this crystal is 2 meV per atom lower, so this one may be unstable to a distortion that this supercell can't hold."]}, "run_times": {"this_property": ["Our DFT code, r²SCAN single point (12 atoms, 72 k-points): 7 s on 4 vCPUs (AMD EPYC).", "Our DFT code, HSE06 single point with band energies (12 atoms, 36 k-points, bands at 6 k-points): 52 s on 16 vCPUs (AMD EPYC).", "Our DFT code, r²SCAN single point with band energies (12 atoms, 135 k-points, bands at 4 k-points): 7 s on 4 vCPUs (AMD EPYC).", "Our DFT code, r²SCAN DFPT Γ-point phonons, permittivity and Born charges with their ground state (12 atoms, 72 k-points, further k-points of its own for the field's response): 17 s on 16 vCPUs (AMD EPYC).", "pydefect, finite-size charge corrections, 14 runs: 2 to 4 s each on 4 vCPUs, summing to 34 s.", "Its runs, timed or not, include those on the perfect crystal, and the semilocal search for the defect's structures."]}}